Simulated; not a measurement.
{"material": "amorphous Sc₀.₉Ta₀.₁O₁.₆ on InGaAs₂", "family": "amorphous insulators on silicon, germanium and other cubic channels", "design": {"channel": "InGaAs2", "host": "Sc", "guest": "Ta", "share": 0.1, "nitrogen": 0}, "what": "one periodic stack of amorphous Sc₀.₉Ta₀.₁O₁.₆ and InGaAs₂(001), with two interfaces", "formula": "Ga24In24Sc50Ta6As40O102", "method": "A stack is periodic, with two abrupt interfaces on InGaAs₂(001), and has no native oxide, interlayer, hydrogen or fixed charge. Both of the channel's faces end in Ga and In. The insulator has just enough extra anions to take the electrons of the faces' cut bonds. The channel is an unstrained, ordered cell of eight atoms, and not a random alloy. The insulator was melted and quenched between the faces by the learned potential PET-MAD, with every mass set to 25 u, under restraints that keep the channel whole, its back bonds free of anions, the anions apart and the film unpolarised. Then r²SCAN relaxed it for up to about eight steps at one k-point, with the channel's inner planes held, and lined up the two sides by the potentials at their atoms. The insulator's edges are medians over 6 cells of the glass alone, which PET-MAD quenched and r²SCAN relaxed. They are from PBE0 with 1/ε∞ of exact exchange, in one snapshot of PET-MAD's zero-point and 300 K vibrations. The channel's edges are HSE06's at r²SCAN's lattice, with the valence edge raised as spin–orbit coupling raises r²SCAN's. The code is our DFT code, but for the channel's lattice and spin–orbit shift and the glass's ε∞, which are VASP's.", "check_against_measurements": {"summary": "This method failed its check, against internal photoemission from one group on 12 channels and photoemission from seven groups on silicon. Between channels, a change in the insulator's conduction edge over the channel's valence edge was 0.68 eV off (root mean square), where 0.5 was allowed and predicting no change gives 0.70. A change of insulator was 0.69 eV off for electrons, against 0.64, and 0.87 for holes, against 0.92. Without silica, both were about twice as far off as predicting no change. Against internal photoemission, the conduction edges of insulators other than silica lay 0.5 eV too low on silicon, on average, and 0.5 eV too high on germanium. Barriers for holes were 0.7 eV too high on average, and Al₂O₃'s and HfO₂'s on silicon 0.9 to 2.3 eV too high. Nine of the alloy channels weren't compared, SiGe among them. The channel's gap, which the barrier for electrons subtracts, is unchecked, as are the density, the permittivity and the bonds.", "properties": {}}, "caveats": ["The potential feels no long-range field, and it sets where the ions near the interface end up, and so the interface's dipole. Melting eight pairs again in r²SCAN moved their mean barriers by up to 0.7 eV, and the standard errors leave that out.", "A stack has a gap if r²SCAN gives it over 0.3 eV at its one k-point. The others are averaged in, and the mean is unsound if they are the majority.", "By our own rule, a cell is partly crystallised if its cations' strongest Bragg peak is over half a perfect crystal's. Glassy ones have 0.15 to 0.4 of it, and some lie between.", "The hybrid's gaps of these glasses can miss those of real films by about 2 eV either way. Silica's is 9.9 eV against a measured 8.9 (Afanas'ev and Stesmans, 2000)."], "this_stack": {"electron_barrier_ev": 2.474, "hole_barrier_ev": 2.758, "r2scan_gap_at_one_k_point_ev": 1.429}, "mean_of_all_stacks": {"electron_barrier_ev": 2.668, "hole_barrier_ev": 2.565, "percent_with_a_gap": 100.0}, "partly_crystallised": false, "strongest_bragg_peak_of_the_cations": 0.229, "mean_atom_of_the_channel_faces": {"bonds_to_insulator_anions": 2.188, "bonds_to_insulator_cations": 0.375, "bonds_along_the_face": 0.0, "share_with_under_four_bonds": 0.062}, "largest_force_left_ev_angstrom": 0.039, "quench_ps": 13.8, "structure_from_learned_potential": {"lattice_angstrom": [[11.782, 0.0, 0.0], [0.0, 11.782, 0.0], [0.0, 0.0, 32.271]], "sites_fractional": [["Ga", 0.0334, 0.0268, 0.4598], ["In", 0.2502, 0.267, 0.471], ["Ga", 0.0564, 0.5517, 0.4462], ["In", 0.2873, 0.7712, 0.4642], ["Ga", 0.5052, 0.0212, 0.4523], ["In", 0.7334, 0.2141, 0.4512], ["Ga", 0.5397, 0.4685, 0.4656], ["In", 0.7367, 0.7367, 0.4451], ["As", 0.1285, 0.3801, 0.4146], ["As", 0.3773, 0.1463, 0.4142], ["As", 0.1309, 0.8803, 0.4172], ["As", 0.4042, 0.6291, 0.4163], ["As", 0.627, 0.3674, 0.4085], ["As", 0.8989, 0.1219, 0.4113], ["As", 0.6144, 0.8856, 0.4074], ["As", 0.8976, 0.6321, 0.4081], ["Ga", 0.0038, 0.2566, 0.3662], ["In", 0.2552, 0.0067, 0.3673], ["Ga", 0.0123, 0.7636, 0.3652], ["In", 0.2648, 0.5144, 0.368], ["Ga", 0.4983, 0.2529, 0.3652], ["In", 0.7577, 0.0044, 0.3641], ["Ga", 0.4961, 0.752, 0.3656], ["In", 0.7551, 0.5015, 0.3644], ["As", 0.1151, 0.125, 0.3194], ["As", 0.385, 0.375, 0.3194], ["As", 0.1151, 0.625, 0.3194], ["As", 0.385, 0.875, 0.3194], ["As", 0.6151, 0.125, 0.3194], ["As", 0.885, 0.375, 0.3194], ["As", 0.6151, 0.625, 0.3194], ["As", 0.885, 0.875, 0.3194], ["Ga", 0.0, 0.0, 0.2738], ["In", 0.25, 0.25, 0.2738], ["Ga", 0.0, 0.5, 0.2738], ["In", 0.25, 0.75, 0.2738], ["Ga", 0.5, 0.0, 0.2738], ["In", 0.75, 0.25, 0.2738], ["Ga", 0.5, 0.5, 0.2738], ["In", 0.75, 0.75, 0.2738], ["As", 0.1151, 0.375, 0.2282], ["As", 0.385, 0.125, 0.2282], ["As", 0.1151, 0.875, 0.2282], ["As", 0.385, 0.625, 0.2282], ["As", 0.6151, 0.375, 0.2282], ["As", 0.885, 0.125, 0.2282], ["As", 0.6151, 0.875, 0.2282], ["As", 0.885, 0.625, 0.2282], ["Ga", 0.0, 0.25, 0.1825], ["In", 0.25, 0.0, 0.1825], ["Ga", 0.0, 0.75, 0.1825], ["In", 0.25, 0.5, 0.1825], ["Ga", 0.5, 0.25, 0.1825], ["In", 0.75, 0.0, 0.1825], ["Ga", 0.5, 0.75, 0.1825], ["In", 0.75, 0.5, 0.1825], ["As", 0.1151, 0.125, 0.1369], ["As", 0.385, 0.375, 0.1369], ["As", 0.1151, 0.625, 0.1369], ["As", 0.385, 0.875, 0.1369], ["As", 0.6151, 0.125, 0.1369], ["As", 0.885, 0.375, 0.1369], ["As", 0.6151, 0.625, 0.1369], ["As", 0.885, 0.875, 0.1369], ["Ga", 0.9944, 0.0006, 0.0939], ["In", 0.2514, 0.2545, 0.09], ["Ga", 0.9966, 0.5016, 0.0896], ["In", 0.2548, 0.7449, 0.0928], ["Ga", 0.5023, 0.9988, 0.0909], ["In", 0.7445, 0.256, 0.0879], ["Ga", 0.5025, 0.4945, 0.0898], ["In", 0.7515, 0.7522, 0.087], ["As", 0.11, 0.3753, 0.0448], ["As", 0.3977, 0.1296, 0.0448], ["As", 0.1054, 0.867, 0.0525], ["As", 0.3754, 0.6093, 0.0486], ["As", 0.6082, 0.3733, 0.0367], ["As", 0.881, 0.1163, 0.0457], ["As", 0.6092, 0.8789, 0.0392], ["As", 0.8842, 0.625, 0.0367], ["Ga", 0.0166, 0.2243, 0.0033], ["In", 0.2298, 0.0126, 0.0176], ["Ga", 0.0315, 0.7359, 0.9972], ["In", 0.2327, 0.4979, 0.9937], ["Ga", 0.5057, 0.2252, 0.9851], ["In", 0.7314, 0.025, 0.9933], ["Ga", 0.4961, 0.7251, 0.004], ["In", 0.7267, 0.5207, 0.9897], ["O", 0.2838, 0.7795, 0.5321], ["O", 0.388, 0.4163, 0.4766], ["O", 0.9682, 0.9825, 0.5108], ["O", 0.8581, 0.1991, 0.7442], ["Sc", 0.4265, 0.8316, 0.747], ["Sc", 0.1698, 0.0912, 0.8436], ["Ta", 0.5684, 0.4367, 0.8487], ["O", 0.3334, 0.7058, 0.7717], ["Sc", 0.3276, 0.8859, 0.8472], ["Ta", 0.8471, 0.2622, 0.562], ["O", 0.0453, 0.5219, 0.5613], ["Ta", 0.4558, 0.9964, 0.6488], ["O", 0.9559, 0.6159, 0.8555], ["O", 0.9371, 0.249, 0.9536], ["O", 0.8335, 0.1092, 0.5809], ["Sc", 0.3965, 0.43, 0.5371], ["O", 0.2206, 0.1296, 0.7358], ["O", 0.9277, 0.9195, 0.8677], ["Sc", 0.4723, 0.5944, 0.754], ["O", 0.4435, 0.0948, 0.5471], ["O", 0.0348, 0.1013, 0.8069], ["O", 0.2217, 0.0408, 0.5675], ["Sc", 0.2049, 0.1699, 0.6743], ["Sc", 0.7728, 0.2687, 0.9311], ["O", 0.6888, 0.6691, 0.6671], ["Sc", 0.069, 0.2862, 0.9122], ["O", 0.3644, 0.9113, 0.6102], ["Sc", 0.8951, 0.5867, 0.5799], ["O", 0.4031, 0.2755, 0.7429], ["O", 0.7345, 0.5784, 0.8313], ["Sc", 0.0772, 0.6748, 0.654], ["O", 0.8283, 0.4276, 0.5692], ["O", 0.3136, 0.1718, 0.8097], ["O", 0.4764, 0.5423, 0.8139], ["O", 0.3964, 0.7347, 0.9577], ["Ta", 0.1822, 0.9211, 0.6085], ["O", 0.6381, 0.2406, 0.691], ["O", 0.5188, 0.8027, 0.5564], ["O", 0.5858, 0.3782, 0.5142], ["O", 0.4552, 0.3425, 0.8695], ["Ta", 0.9054, 0.35, 0.7625], ["O", 0.604, 0.1203, 0.4818], ["Sc", 0.0403, 0.1309, 0.744], ["O", 0.5755, 0.11, 0.847], ["Sc", 0.3968, 0.1051, 0.7569], ["O", 0.2291, 0.3054, 0.6235], ["O", 0.2752, 0.5406, 0.5609], ["O", 0.718, 0.6299, 0.5723], ["O", 0.6286, 0.6051, 0.4731], ["O", 0.461, 0.3053, 0.5779], ["O", 0.3572, 0.1299, 0.6422], ["O", 0.6954, 0.3571, 0.8765], ["Sc", 0.564, 0.3152, 0.7414], ["O", 0.9885, 0.8207, 0.6694], ["O", 0.6097, 0.3441, 0.8018], ["Sc", 0.5969, 0.7082, 0.8403], ["O", 0.3279, 0.5332, 0.8899], ["O", 0.9943, 0.3926, 0.873], ["O", 0.435, 0.7518, 0.8539], ["Sc", 0.4588, 0.5908, 0.9318], ["O", 0.0586, 0.299, 0.7642], ["O", 0.8362, 0.3395, 0.8136], ["O", 0.9296, 0.5938, 0.6412], ["O", 0.8273, 0.694, 0.7348], ["O", 0.1419, 0.1429, 0.9827], ["O", 0.2244, 0.7701, 0.8833], ["Sc", 0.5691, 0.2141, 0.5366], ["Sc", 0.6336, 0.7598, 0.6154], ["O", 0.0909, 0.0848, 0.9016], ["O", 0.9706, 0.7289, 0.5542], ["Sc", 0.7229, 0.1047, 0.7202], ["O", 0.2197, 0.4557, 0.7938], ["O", 0.9605, 0.7926, 0.796], ["O", 0.0436, 0.8293, 0.9501], ["O", 0.814, 0.2476, 0.5075], ["Sc", 0.5692, 0.2898, 0.636], ["Sc", 0.7193, 0.2158, 0.8329], ["O", 0.5681, 0.486, 0.7236], ["O", 0.6616, 0.8663, 0.8489], ["O", 0.1677, 0.3907, 0.9434], ["Sc", 0.0746, 0.7751, 0.8482], ["O", 0.4113, 0.9202, 0.4804], ["Sc", 0.9748, 0.9925, 0.6654], ["Sc", 0.321, 0.3721, 0.9154], ["Sc", 0.2523, 0.1039, 0.932], ["Ta", 0.2794, 0.4344, 0.6692], ["O", 0.7584, 0.8707, 0.5911], ["O", 0.4992, 0.7184, 0.7085], ["O", 0.4848, 0.666, 0.6237], ["O", 0.8125, 0.9733, 0.9392], ["O", 0.8341, 0.4331, 0.7199], ["O", 0.504, 0.5675, 0.5459], ["Sc", 0.9805, 0.9674, 0.9245], ["O", 0.2291, 0.2406, 0.8851], ["O", 0.5781, 0.7398, 0.7779], ["O", 0.8001, 0.4502, 0.9358], ["Sc", 0.7225, 0.0187, 0.6184], ["Sc", 0.4228, 0.1699, 0.8603], ["O", 0.0125, 0.2582, 0.5657], ["O", 0.6805, 0.2707, 0.5819], ["O", 0.5684, 0.1026, 0.6266], ["Sc", 0.8744, 0.8635, 0.5445], ["Sc", 0.9326, 0.97, 0.8049], ["O", 0.3273, 0.0325, 0.878], ["O", 0.1576, 0.6496, 0.8185], ["O", 0.7785, 0.0447, 0.8139], ["Sc", 0.3264, 0.6265, 0.8412], ["O", 0.6771, 0.9334, 0.7408], ["O", 0.0298, 0.9683, 0.5967], ["Sc", 0.6132, 0.9828, 0.7998], ["O", 0.8074, 0.0338, 0.6698], ["Sc", 0.4003, 0.9287, 0.5413], ["O", 0.5897, 0.8989, 0.6481], ["Sc", 0.8185, 0.5729, 0.6873], ["Sc", 0.8381, 0.4792, 0.8752], ["Sc", 0.7614, 0.9848, 0.8776], ["O", 0.582, 0.1309, 0.7608], ["O", 0.1778, 0.5271, 0.6399], ["O", 0.1599, 0.6571, 0.9794], ["O", 0.1346, 0.6373, 0.4821], ["O", 0.9709, 0.9681, 0.7374], ["Sc", 0.1534, 0.4037, 0.5786], ["O", 0.4194, 0.9768, 0.7059], ["Sc", 0.8695, 0.6394, 0.8005], ["Sc", 0.0605, 0.094, 0.5467], ["O", 0.4013, 0.2119, 0.9412], ["Sc", 0.6262, 0.6967, 0.5259], ["O", 0.4307, 0.9515, 0.7927], ["O", 0.3203, 0.535, 0.7141], ["O", 0.5937, 0.6301, 0.9734], ["Sc", 0.6551, 0.4592, 0.5695], ["O", 0.2537, 0.3055, 0.5374], ["O", 0.3931, 0.4593, 0.9631], ["O", 0.7902, 0.1572, 0.886], ["Sc", 0.5409, 0.555, 0.6655], ["O", 0.1783, 0.9785, 0.6604], ["O", 0.0404, 0.1436, 0.6805], ["O", 0.9705, 0.5078, 0.7825], ["O", 0.6383, 0.4501, 0.6308], ["Sc", 0.1344, 0.6616, 0.5444], ["O", 0.2046, 0.3324, 0.7033], ["O", 0.2642, 0.9496, 0.958], ["Sc", 0.243, 0.3024, 0.7661], ["Sc", 0.3931, 0.6747, 0.5735], ["O", 0.0941, 0.6722, 0.717], ["O", 0.7588, 0.7964, 0.5052], ["Sc", 0.3314, 0.1928, 0.5818], ["O", 0.1698, 0.7586, 0.6068], ["O", 0.167, 0.919, 0.8278], ["Sc", 0.2019, 0.6012, 0.757], ["Sc", 0.6653, 0.7739, 0.7226], ["O", 0.1251, 0.1322, 0.4881], ["O", 0.6523, 0.1781, 0.9669], ["Sc", 0.0746, 0.4961, 0.8315], ["Sc", 0.9752, 0.7952, 0.7306], ["O", 0.4322, 0.409, 0.6541], ["Sc", 0.2343, 0.7859, 0.9443], ["O", 0.5752, 0.5674, 0.8861]]}, "structure_after_r2scan": {"lattice_angstrom": [[11.782, 0.0, 0.0], [0.0, 11.782, 0.0], [0.0, 0.0, 32.271]], "sites_fractional": [["Ga", 0.0263, 0.0172, 0.4592], ["In", 0.2438, 0.2539, 0.47], ["Ga", 0.0521, 0.544, 0.4465], ["In", 0.2799, 0.7614, 0.4645], ["Ga", 0.5002, 0.0083, 0.4523], ["In", 0.7258, 0.2026, 0.4511], ["Ga", 0.5341, 0.4565, 0.4657], ["In", 0.7316, 0.7255, 0.4454], ["As", 0.1236, 0.373, 0.4148], ["As", 0.3755, 0.1383, 0.4142], ["As", 0.127, 0.8731, 0.417], ["As", 0.4005, 0.6243, 0.4164], ["As", 0.6241, 0.3595, 0.4085], ["As", 0.8952, 0.1178, 0.411], ["As", 0.6119, 0.8767, 0.4073], ["As", 0.8956, 0.6278, 0.4078], ["Ga", 0.0003, 0.2533, 0.366], ["In", 0.2513, 0.0018, 0.3675], ["Ga", 0.0098, 0.7606, 0.365], ["In", 0.2606, 0.5095, 0.3686], ["Ga", 0.4951, 0.2483, 0.3651], ["In", 0.7537, 0.9998, 0.3645], ["Ga", 0.4921, 0.7473, 0.3654], ["In", 0.7517, 0.4972, 0.3649], ["As", 0.1151, 0.125, 0.3194], ["As", 0.385, 0.375, 0.3194], ["As", 0.1151, 0.625, 0.3194], ["As", 0.385, 0.875, 0.3194], ["As", 0.6151, 0.125, 0.3194], ["As", 0.885, 0.375, 0.3194], ["As", 0.6151, 0.625, 0.3194], ["As", 0.885, 0.875, 0.3194], ["Ga", 0.0, 0.0, 0.2738], ["In", 0.25, 0.25, 0.2738], ["Ga", 0.0, 0.5, 0.2738], ["In", 0.25, 0.75, 0.2738], ["Ga", 0.5, 0.0, 0.2738], ["In", 0.75, 0.25, 0.2738], ["Ga", 0.5, 0.5, 0.2738], ["In", 0.75, 0.75, 0.2738], ["As", 0.1151, 0.375, 0.2282], ["As", 0.385, 0.125, 0.2282], ["As", 0.1151, 0.875, 0.2282], ["As", 0.385, 0.625, 0.2282], ["As", 0.6151, 0.375, 0.2282], ["As", 0.885, 0.125, 0.2282], ["As", 0.6151, 0.875, 0.2282], ["As", 0.885, 0.625, 0.2282], ["Ga", 0.0, 0.25, 0.1825], ["In", 0.25, 0.0, 0.1825], ["Ga", 0.0, 0.75, 0.1825], ["In", 0.25, 0.5, 0.1825], ["Ga", 0.5, 0.25, 0.1825], ["In", 0.75, 0.0, 0.1825], ["Ga", 0.5, 0.75, 0.1825], ["In", 0.75, 0.5, 0.1825], ["As", 0.1151, 0.125, 0.1369], ["As", 0.385, 0.375, 0.1369], ["As", 0.1151, 0.625, 0.1369], ["As", 0.385, 0.875, 0.1369], ["As", 0.6151, 0.125, 0.1369], ["As", 0.885, 0.375, 0.1369], ["As", 0.6151, 0.625, 0.1369], ["As", 0.885, 0.875, 0.1369], ["Ga", 0.9939, 0.0006, 0.0936], ["In", 0.2503, 0.2545, 0.09], ["Ga", 0.9967, 0.5012, 0.0894], ["In", 0.2543, 0.7452, 0.093], ["Ga", 0.5019, 0.9987, 0.0909], ["In", 0.7443, 0.2561, 0.0881], ["Ga", 0.5015, 0.495, 0.09], ["In", 0.7505, 0.7528, 0.0869], ["As", 0.107, 0.3723, 0.0446], ["As", 0.395, 0.1282, 0.0454], ["As", 0.1036, 0.8652, 0.0524], ["As", 0.3718, 0.6072, 0.0489], ["As", 0.6049, 0.3709, 0.0379], ["As", 0.8786, 0.115, 0.0456], ["As", 0.607, 0.878, 0.0391], ["As", 0.885, 0.6252, 0.0375], ["Ga", 0.0145, 0.2196, 0.0026], ["In", 0.2296, 0.0086, 0.0169], ["Ga", 0.0324, 0.735, 0.997], ["In", 0.2313, 0.4941, 0.9938], ["Ga", 0.5004, 0.2223, 0.9856], ["In", 0.7293, 0.0239, 0.9934], ["Ga", 0.4938, 0.7224, 0.0048], ["In", 0.7256, 0.5182, 0.9927], ["O", 0.2772, 0.7686, 0.5329], ["O", 0.3825, 0.4049, 0.4758], ["O", 0.9625, 0.9688, 0.5099], ["O", 0.852, 0.1849, 0.7405], ["Sc", 0.4203, 0.8191, 0.7473], ["Sc", 0.161, 0.0827, 0.8426], ["Ta", 0.5672, 0.4331, 0.8491], ["O", 0.327, 0.6944, 0.7723], ["Sc", 0.3235, 0.8827, 0.8466], ["Ta", 0.839, 0.2476, 0.5622], ["O", 0.0382, 0.5084, 0.5609], ["Ta", 0.4477, 0.9827, 0.6485], ["O", 0.9477, 0.6102, 0.8553], ["O", 0.9338, 0.2425, 0.953], ["O", 0.8274, 0.0945, 0.5813], ["Sc", 0.3891, 0.416, 0.5364], ["O", 0.213, 0.1173, 0.734], ["O", 0.9233, 0.9139, 0.8677], ["Sc", 0.4662, 0.5826, 0.7553], ["O", 0.4382, 0.0803, 0.5475], ["O", 0.0276, 0.0889, 0.8052], ["O", 0.2129, 0.0285, 0.567], ["Sc", 0.1966, 0.1575, 0.6724], ["Sc", 0.7678, 0.2646, 0.9314], ["O", 0.6795, 0.6566, 0.6673], ["Sc", 0.0656, 0.2818, 0.9122], ["O", 0.3557, 0.8978, 0.6099], ["Sc", 0.8872, 0.5722, 0.5796], ["O", 0.3956, 0.2634, 0.7423], ["O", 0.7261, 0.5665, 0.8315], ["Sc", 0.069, 0.6617, 0.6543], ["O", 0.82, 0.4127, 0.5692], ["O", 0.3009, 0.1636, 0.8082], ["O", 0.47, 0.538, 0.8162], ["O", 0.3944, 0.7294, 0.9583], ["Ta", 0.1748, 0.9066, 0.6073], ["O", 0.6298, 0.2295, 0.6905], ["O", 0.5122, 0.7873, 0.5569], ["O", 0.5787, 0.3641, 0.514], ["O", 0.4549, 0.3387, 0.8713], ["Ta", 0.8965, 0.3352, 0.7605], ["O", 0.5986, 0.1069, 0.482], ["Sc", 0.0316, 0.1174, 0.7418], ["O", 0.5615, 0.1058, 0.8447], ["Sc", 0.3864, 0.0942, 0.7557], ["O", 0.2217, 0.2937, 0.6225], ["O", 0.2673, 0.5261, 0.5606], ["O", 0.7096, 0.6154, 0.5725], ["O", 0.6254, 0.5914, 0.4731], ["O", 0.4539, 0.2915, 0.5775], ["O", 0.3481, 0.1154, 0.6411], ["O", 0.6954, 0.3537, 0.877], ["Sc", 0.5572, 0.3024, 0.7417], ["O", 0.9781, 0.8068, 0.6691], ["O", 0.6003, 0.3375, 0.8024], ["Sc", 0.5895, 0.7019, 0.8409], ["O", 0.3262, 0.5308, 0.8926], ["O", 0.9832, 0.3875, 0.8742], ["O", 0.4305, 0.749, 0.8543], ["Sc", 0.459, 0.5836, 0.9338], ["O", 0.0501, 0.286, 0.7619], ["O", 0.8281, 0.3164, 0.8107], ["O", 0.9218, 0.5807, 0.641], ["O", 0.8189, 0.6823, 0.7348], ["O", 0.1386, 0.137, 0.9825], ["O", 0.2207, 0.7613, 0.8822], ["Sc", 0.5632, 0.2006, 0.5364], ["Sc", 0.6255, 0.7451, 0.615], ["O", 0.0858, 0.0835, 0.9009], ["O", 0.9617, 0.7144, 0.5542], ["Sc", 0.7135, 0.0928, 0.7185], ["O", 0.2053, 0.4422, 0.7931], ["O", 0.9529, 0.7828, 0.7959], ["O", 0.0437, 0.8269, 0.9495], ["O", 0.8045, 0.2319, 0.5081], ["Sc", 0.5605, 0.2773, 0.6359], ["Sc", 0.7095, 0.2067, 0.834], ["O", 0.5587, 0.4735, 0.7242], ["O", 0.6548, 0.8596, 0.8492], ["O", 0.1644, 0.3859, 0.9437], ["Sc", 0.0676, 0.7661, 0.8475], ["O", 0.406, 0.9076, 0.4804], ["Sc", 0.9646, 0.9776, 0.6629], ["Sc", 0.3188, 0.3676, 0.9163], ["Sc", 0.25, 0.1, 0.9315], ["Ta", 0.2711, 0.4217, 0.6687], ["O", 0.7506, 0.8566, 0.5908], ["O", 0.4908, 0.7045, 0.709], ["O", 0.4753, 0.6515, 0.6237], ["O", 0.8105, 0.9663, 0.9401], ["O", 0.8241, 0.4208, 0.7188], ["O", 0.4969, 0.5535, 0.5455], ["Sc", 0.9775, 0.9646, 0.9243], ["O", 0.2278, 0.2376, 0.8849], ["O", 0.5714, 0.7284, 0.7779], ["O", 0.7949, 0.4474, 0.9385], ["Sc", 0.7125, 0.0048, 0.6174], ["Sc", 0.4109, 0.17, 0.8583], ["O", 0.0049, 0.2448, 0.5651], ["O", 0.6727, 0.256, 0.5823], ["O", 0.5602, 0.0892, 0.6276], ["Sc", 0.8681, 0.8514, 0.5445], ["Sc", 0.9225, 0.9607, 0.8039], ["O", 0.3207, 0.0291, 0.8771], ["O", 0.1499, 0.6379, 0.8189], ["O", 0.7695, 0.037, 0.8148], ["Sc", 0.318, 0.6251, 0.8441], ["O", 0.6667, 0.922, 0.7411], ["O", 0.0211, 0.953, 0.5956], ["Sc", 0.6047, 0.9765, 0.8], ["O", 0.7977, 0.0182, 0.6688], ["Sc", 0.3953, 0.9138, 0.5413], ["O", 0.5802, 0.8841, 0.6474], ["Sc", 0.8102, 0.5614, 0.6868], ["Sc", 0.8321, 0.4802, 0.8788], ["Sc", 0.7573, 0.9751, 0.8783], ["O", 0.5749, 0.1213, 0.7599], ["O", 0.1701, 0.5168, 0.6408], ["O", 0.1588, 0.654, 0.9795], ["O", 0.1306, 0.631, 0.4819], ["O", 0.9616, 0.9561, 0.7368], ["Sc", 0.1454, 0.3878, 0.5768], ["O", 0.4118, 0.9644, 0.7057], ["Sc", 0.8595, 0.628, 0.7998], ["Sc", 0.0525, 0.0806, 0.5458], ["O", 0.395, 0.2068, 0.9424], ["Sc", 0.6196, 0.6829, 0.5255], ["O", 0.4228, 0.942, 0.7924], ["O", 0.3118, 0.519, 0.715], ["O", 0.5923, 0.6265, 0.9758], ["Sc", 0.6467, 0.446, 0.5695], ["O", 0.2477, 0.2916, 0.5363], ["O", 0.3931, 0.4507, 0.9648], ["O", 0.7764, 0.1479, 0.8874], ["Sc", 0.5318, 0.5416, 0.6659], ["O", 0.1691, 0.9617, 0.6593], ["O", 0.0328, 0.1281, 0.6782], ["O", 0.9572, 0.4946, 0.7831], ["O", 0.6298, 0.4371, 0.6308], ["Sc", 0.1259, 0.6491, 0.5447], ["O", 0.1965, 0.3176, 0.7019], ["O", 0.2641, 0.9452, 0.9575], ["Sc", 0.2333, 0.2912, 0.7646], ["Sc", 0.3855, 0.6598, 0.5731], ["O", 0.0867, 0.6617, 0.7176], ["O", 0.7517, 0.7832, 0.5057], ["Sc", 0.3242, 0.1786, 0.5807], ["O", 0.16, 0.7444, 0.6064], ["O", 0.1619, 0.9106, 0.8278], ["Sc", 0.1956, 0.5895, 0.7573], ["Sc", 0.6575, 0.7623, 0.7226], ["O", 0.1187, 0.1213, 0.4877], ["O", 0.6486, 0.1771, 0.968], ["Sc", 0.0636, 0.486, 0.8309], ["Sc", 0.9671, 0.784, 0.7305], ["O", 0.4241, 0.396, 0.6541], ["Sc", 0.2335, 0.7806, 0.9436], ["O", 0.5731, 0.5632, 0.8876]]}, "definitions": "The barrier for holes is the channel's valence edge less the insulator's, and that for electrons is the insulator's conduction edge less the channel's. By our own rule, the glass's valence edge passes over one filled level for every 20 anions, which in oxides usually puts it 0.2 to 0.7 eV under the highest, and with nitrogen can put it further. Its conduction edge passes over up to as many empty levels that are spread over fewer than ten atoms.", "run_times": ["r²SCAN and HSE06 on the channel's crystal in our DFT code (8 atoms): 279 s on 16 vCPUs (AMD EPYC).", "melt, quench and vibrations of the glass with PET-MAD, 6 runs (104 atoms): 927 to 2,133 s each on 4 vCPUs (AMD EPYC, Intel Xeon).", "r²SCAN relaxation of the glass in our DFT code, 6 runs (104 atoms): 109 to 692 s each on 16 vCPUs (AMD EPYC, Intel Xeon).", "levels of the glass in our DFT code, once with HSE06 and twice with dielectric-dependent PBE0, 6 runs (104 atoms): 247 to 506 s each on 16 vCPUs (AMD EPYC, Intel Xeon).", "melt and quench of the insulator on the channel with PET-MAD, 10 runs (246 atoms): 811 to 1,333 s each on 16 vCPUs (AMD EPYC, Intel Xeon).", "r²SCAN relaxation of the stack in our DFT code, 10 runs (246 atoms): 301 to 502 s each on 16 vCPUs (AMD EPYC)."]}